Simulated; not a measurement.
{"formula": "Mg4Zn3", "space_group": "R-3", "property": "optical response and colour of a metal", "method": {"name": "r²SCAN", "program": "dft", "known_error": "In our tests on 21 metals, its reflectance near 633 nm missed the measured one by 4 percentage points in the median, but by 19 to 28 in copper, TiN and AuAl₂, and in an earlier test by 38 in VN."}, "notes": ["The spectrum is that of independent particles, without local fields or spin–orbit coupling. The free electrons' damping isn't calculated, but taken as 0.1 eV. The transitions between bands are smeared by 0.1 eV, and their lifetimes, which would smooth peaks and dips, are left out.", "A reflectance is a flat surface's at normal incidence, and the colour is that of its mirror reflection in daylight. They and ε are means over polarisations. The film is free-standing and has that mean ε, and the sunlight is AM1.5G. The sphere is far smaller than the wavelength, and a value for a range is a mean over photon energy. The dip is the lowest clear local minimum from 390 to 750 nm, and its place is only rough.", "The lowest plasmon is taken as the first energy at which ε₁ rises through zero with an ε₂ under 2, or under 5 if that zero is sharp. The strongest peak of energy loss can lie far higher. Over 8 eV ε₁ often grazes zero, so the plasmon can be many eV wide, and another zero could have counted. Its energy hasn't been tested against measurement."], "caution": "The crystal's structure or ground state is in some doubt; see the notes after the results.", "values": {"unscreened_plasma_energy_of_free_electrons_eV": 7.12, "least_unscreened_plasma_energy_over_polarisations_eV": 7.05, "polarisation_of_plasmon_and_onset": "none, as they are those of the mean ε", "lowest_plasmon_eV": 11.57, "interband_onset_eV": null, "reflectance_percent": {"450 nm": 83, "550 nm": 82, "633 nm": 79, "650 nm": 81}, "permittivity_at_633_nm": {"ε1": -24, "ε2": 18}, "dip_in_reflectance": {"wavelength_nm": 610, "reflectance_percent": 79}, "interband_ε2": {"0.5 eV": 137, "0.75 eV": 109, "1 eV": 75, "1.25 eV": 34, "1.5 eV": 19, "2 eV": 18, "3 eV": 6.3, "5 eV": 1.1}, "plasmonic_quality_−ε1/ε2_at_633_nm": 1.3, "colour_CIELAB": {"L*": 92, "a*": -1, "b*": -2, "C*": 2}, "sunlight_absorbed_by_an_opaque_piece_percent": 14, "daylight_through_a_10_nm_film_percent": 16, "width_of_hyperbolic_range_eV": 0.0, "absorption_of_a_small_sphere_in_water_um2_per_um3": {"400 to 700 nm": 6.8, "700 to 1350 nm": 1.1}, "mean_interband_ε2_from_800_to_2500_nm": 70}, "structure": {"cell": {"a": 12.328, "c": 5.76}, "sites": [["Mg", "3a", 0, 0, 0], ["Mg", "3b", 0, 0, 0.5], ["Mg", "18f", 0.0511, 0.2492, 0.1796], ["Zn", "18f", 0.0499, 0.2325, 0.687]], "relaxed_in": "r²SCAN", "starting_structure": "a calculated one from the Alexandria database"}, "ground_state": {"method": "r²SCAN", "program": "dft", "energy_above_hull_meV_per_atom": 54, "magnetic_order": "none"}, "notes_on_the_results": {"notes": ["The free electrons' plasma energy is 7.12 eV (7.1 across c and 7.2 along c). With the transitions between bands, the lowest plasmon lies at 11.57 eV, where the mean ε₁ rises through zero and ε₂, with the free electrons' part, is 0.33.", "Up to 8 eV, the mean ε₂ of the transitions between bands has a local peak of 19 at 2.1 eV. It is already over 1 at 0.3 eV, the lowest energy that is looked at, so no onset is given. A clear window, in which it stays under 1 just above the plasmon, is looked for only where the plasmon lies under 5 eV.", "The absorption of a small sphere of it in water has no strong, clear peak between 0.5 and 5 eV, but rises to 133 μm² per μm³ by 5 eV. The sphere's plasmon needs ε₁ near −3.5 and a small ε₂.", "The remaining notes are on the crystal's structure and ground state.", "Another structure of this formula, one from Alexandria in space group P6/mmm, lies 21 meV per atom below the crystal."]}, "run_times": {"this_property": ["r²SCAN single point with independent-particle optics (14 atoms, 288 k-points, 152 bands, k·p interpolation between the k-points): 73 s on 16 vCPUs (AMD EPYC)."]}}